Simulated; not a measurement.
{"formula": "CaZr4Se8", "space_group": "R-3m", "property": "band gap", "method": {"name": "HSE06, without phonons or spin–orbit coupling", "program": "dft", "known_error": "In our tests HSE06 closed several narrow gaps, of up to 0.3 eV, and an optical one of 0.75 eV. A zero can also be false where the real crystal has a lower symmetry."}, "notes": ["The calculation keeps the crystal's symmetry, so it could miss a gap that needs orbitals or charges to order, or atoms to pair."], "structure": {"cell": {"a": 7.549, "c": 20.448}, "sites": [["Ca", "3a", 0, 0, 0], ["Zr", "3b", 0, 0, 0.5], ["Zr", "9d", 0.5, 0, 0.5], ["Se", "6c", 0, 0, 0.2442], ["Se", "18h", 0.1636, 0.8364, 0.579]], "relaxed_in": "r²SCAN+rVV10", "starting_structure": "a calculated one from the Alexandria database"}, "values": {"band_gap_eV": 0.0}, "ground_state": {"method": "r²SCAN+rVV10", "program": "dft", "energy_above_hull_meV_per_atom": 7, "band_gap_eV": 0.0, "magnetic_order": "none"}, "run_times": {"this_property": ["HSE06 single point with band energies (13 atoms, 4×4×4 k-mesh, bands at 2 k-points): 69 s on 16 vCPUs (AMD EPYC)."]}}